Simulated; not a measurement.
{"formula": "SrCuF5", "space_group": "C2/c", "property": "magnetic ground state among collinear orders", "method": {"name": "r²SCAN", "program": "dft", "known_error": "On insulators without a U in our tests, it told rightly whether a magnet has a net moment or is an antiferromagnet in 124 of 135, missed measured ordered moments by 0.4 μB on average, and gave an order to 9 of 22 that really have none. Its competing phases and elements may have used one too. Put on one zero, their energies agreed within 0.13 meV per atom in nine of ten, but about one magnetic run in fifty ended in another state."}, "notes": ["The moments are spins alone, and a site's is that within a sphere whose radius is about 0.4 of its atom's shortest bond.", "A label such as F2 counts that element's sites, in the structure's order."], "caution": "Some of these results are doubtful; see the notes after them.", "structure": {"cell": {"a": 9.237, "b": 6.624, "c": 7.688, "beta": 114.76}, "sites": [["Sr", "4e", 0, 0.4523, 0.25], ["Cu", "4a", 0, 0, 0], ["F", "4e", 0, 0.0559, 0.25], ["F", "8f", 0.0195, 0.2809, -0.0226], ["F", "8f", 0.2183, 0.0291, 0.6127]], "relaxed_in": "r²SCAN", "starting_structure": "a calculated one from the Alexandria database"}, "values": {"magnetic_order": "antiferromagnetic", "kind_of_order_is_decided_in_this_method": true, "net_moment_μB_per_formula_unit": 0.0, "site_moments_μB": {"Cu": [1.19, -1.19], "F2": [0.11, -0.11], "F3": [0.12, -0.12]}, "list_of_orders": [{"order": "parallel spins (0.8 μB on Cu)", "energy_meV_per_magnetic_atom": 0}, {"order": "spins opposed in none of the Cu–Cu pairs at 4.33 Å and all at 5.07 Å (0.8 μB on Cu)", "energy_meV_per_magnetic_atom": 2.2}, {"order": "spins opposed in none of the Cu–Cu pairs at 4.33 Å and half at 5.07 Å (0.8 μB on Cu)", "energy_meV_per_magnetic_atom": 5.7}, {"order": "spins opposed in none of the Cu–Cu pairs at 4.33 Å and 2/5 at 5.07 Å (0.5 to 0.9 μB on only 3/4 of the Cu)", "energy_meV_per_magnetic_atom": 21}, {"order": "the ground state's order (spins opposed in all of the Cu–Cu pairs at 4.33 Å and all at 5.07 Å)", "energy_meV_per_magnetic_atom": 47}]}, "ground_state": {"method": "r²SCAN", "program": "dft", "energy_above_hull_meV_per_atom": 12}, "notes_on_the_results": {"notes": ["By their coarse meshes of k-points, the list's energies can be several meV off.", "The crystal's relaxation moved far from the starting structure.", "Spins are opposed in all of the Cu–Cu pairs at 3.84 Å. The spins form alternating (1 0 −1) layers, 3.5 Å apart. The pairs that F bridges at over 140° are Cu–F–Cu at 3.84 Å (158°), all opposed.", "This is the lowest state found from 17 collinear starts. The list's distances and energies, per Cu, are from rougher runs with fewer k-points, on one structure from earlier in the search, far from the final one. With the two compared states relaxed and with the full k-points, this state lies 110 meV per Cu below parallel spins. The list leaves out further states, from +48 up. In the list, the states at 0, +2.2, +5.7 and +21 are metals.", "This order ends lower than in the list, after a relaxation that strains the crystal by up to 19.6% and shifts atoms by up to 0.75 Å.", "Without a U, the gap in r²SCAN of a compound with moments on an open d shell can be several times too narrow."]}}